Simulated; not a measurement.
{"formula": "Zn3Sb4O6F6", "space_group": "I-43m", "property": "surface energy and band edges", "of": {"face": "(1 0 0)", "termination": "half a plane of O2F2, with 2 Sb at 0.73 Å beneath it as cut"}, "method": {"name": "r²SCAN on a slab, with HSE06 for the band edges that are marked so", "program": "dft", "known_error": "In our tests on ten faces, ionisation energies were on average 0.4 eV off in HSE06 and 0.8 in r²SCAN, and up to 1.1 and 1.7 too low (MgO), and seven faces' affinities 0.3 and 0.4 eV off on average, and up to 0.9 and 1.2; the surface energy is untested."}, "notes": ["The band edges are the crystal's own, and leave out the face's states in the gap.", "The cut leaves half of one plane on each side, and a face that ends in a whole plane can have very different values.", "The cut breaks 3.0 Zn–F (2.04 Å) and 3.0 Zn–O (2.04 Å) bonds per nm², for the two new faces together.", "The slab is bare and stoichiometric. A learned potential (PET-OMat) chose its cut and starting positions, from which r²SCAN relaxed it, with its middle held. A reconstruction may have been missed.", "The values leave out spin–orbit coupling.", "The remaining notes are on the crystal's structure and ground state.", "The gap in r²SCAN is typically 20 to 30% too narrow, by our tests."], "caution": "Some of these results are doubtful; see the notes after them.", "values": {"surface_energy_J_per_m2": null, "ionisation_energy_eV": 7.24, "electron_affinity_eV": 3.7, "ionisation_energy_hse06_eV": 7.99, "electron_affinity_hse06_eV": 3.43, "gap_at_face_eV": 3.32, "filled_surface_states_above_valence_top_eV": 0.21, "tensile_surface_stress_averaged_over_directions_N_per_m": 1.1, "outer_atoms_move_out_from_slab_middle_A": {"F": -0.14, "O": 0.02}}, "structure": {"cell": {"a": 8.167}, "sites": [["Zn", "6b", 0, 0.5, 0.5], ["Sb", "8c", 0.1608, 0.1608, 0.1608], ["O", "12e", 0.2498, 0, 0], ["F", "12d", 0.25, 0.5, 0]], "relaxed_in": "r²SCAN", "starting_structure": "a measured one from the Crystallography Open Database", "slab": {"atoms": 95, "thickness_A": 20.4, "surface_cell": {"a": 8.17, "b": 8.17, "gamma": 90.0}}}, "ground_state": {"method": "r²SCAN", "program": "dft", "energy_above_hull_meV_per_atom": 0, "magnetic_order": "none"}, "notes_on_the_results": {"notes": ["Relaxed in a learned potential, the crystal would itself distort in this face's cell. That may have lowered the surface energy by up to 0.07 J/m², so it isn't given as a value. The slab's free planes may have distorted too, so its other values are less sure."]}, "run_times": {"this_property": ["The learned potential PET-OMat, first guess at the structure, which DFT may not use (19 atoms): 9 s on 4 vCPUs (Intel Xeon).", "The learned potential PET-OMat, screening and relaxations of candidate slabs, 4 runs: from 1.7 min (at most 128 atoms, 1 face) to 6.4 min (at most 128 atoms, 7 faces) on 16 vCPUs, summing to 14 min.", "r²SCAN relaxation in a fixed cell, 6 runs (cell with vacuum): from 27 s (57 atoms, 4 k-points, 7 steps) to 1.9 min (57 atoms, 9 k-points, 15 steps) on 16 vCPUs (AMD EPYC), summing to 6.6 min.", "r²SCAN single point, 12 runs: from 17 s (38 atoms, 9 k-points, cell with vacuum) to 6.6 min (114 atoms, 28 k-points, cell with vacuum) on 16 vCPUs (AMD EPYC), summing to 16 min.", "r²SCAN single point, 5 runs: from 7 s (19 atoms, 54 k-points) to 46 s (57 atoms, 4 k-points, cell with vacuum) on 4 vCPUs (AMD EPYC), summing to 2.3 min.", "r²SCAN single point with band energies, 3 runs (cell with vacuum): from 53 s (57 atoms, 9 k-points, bands at 20 k-points) to 3.9 min (114 atoms, 6 k-points, bands at 17 k-points) on 16 vCPUs (AMD EPYC), summing to 5.8 min.", "r²SCAN single point with band energies (19 atoms, 3×3×3 k-mesh, bands at 1 k-point): 9 s on 4 vCPUs (AMD EPYC).", "HSE06 single point with band energies (19 atoms, 3×3×3 k-mesh, bands at 1 k-point): 15 s on 16 vCPUs (AMD EPYC).", "HSE06 single point, 3 runs (cell with vacuum): from 38 s (38 atoms, 4 k-points) to 99 s (76 atoms, 2 k-points) on 16 vCPUs (AMD EPYC), summing to 3.4 min.", "Together these used 13 vCPU-hours.", "These runs were for 4 cuts of its faces together."]}}